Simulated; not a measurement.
{"formula": "Rb3KCl4", "space_group": "Pm-3m", "property": "effective masses", "method": {"name": "r²SCAN+rVV10 without spin–orbit coupling or phonons, as the bare bands' conductivity masses, averaged over each edge's carriers at 300 K", "program": "The DFT code and BoltzTraP2 26.3.1", "known_error": "We have no test on bands as narrow as its holes', whose masses depend strongly on the functional, and whose real carriers often hop as small polarons, while in our tests the electrons' masses of 12 semiconductors were 8% off HSE06's."}, "notes": ["The distance to the next band is the least at one k-point, among the states within 0.1 eV of the edge.", "Spin–orbit coupling splits a degenerate valence top, and in our tests on nine cubic crystals made the holes' density-of-states mass 1.8 times lighter.", "The remaining notes are on the crystal's structure and ground state.", "The gap of a halide in r²SCAN+rVV10 is typically 25 to 35% too narrow, by our tests."], "values": {"electron_mass_mₑ": 0.44, "electron_density_of_states_mass_mₑ": 0.43, "effective_density_of_conduction_states_at_300_K_per_cm3": 7.2e+18, "conduction_bottom_at": "Γ", "distance_to_the_next_conduction_band_eV": 1.0, "hole_mass_mₑ": 3.5, "hole_density_of_states_mass_mₑ": 9.3, "effective_density_of_valence_states_at_300_K_per_cm3": 7.1e+20, "valence_top_at": "Γ", "distance_to_the_next_valence_band_eV": 0.0}, "structure": {"cell": {"a": 6.481}, "sites": [["Rb", "3c", 0, 0.5, 0.5], ["K", "1a", 0, 0, 0], ["Cl", "1b", 0.5, 0.5, 0.5], ["Cl", "3d", 0.5, 0, 0]], "relaxed_in": "r²SCAN+rVV10", "starting_structure": "a calculated one from the Open Quantum Materials Database"}, "ground_state": {"method": "r²SCAN+rVV10", "program": "dft", "energy_above_hull_meV_per_atom": 11, "magnetic_order": "none"}, "notes_on_the_results": {"notes": ["Three bands meet at the valence top, to within 5 meV.", "The remaining notes are on the crystal's structure and ground state.", "The crystal's relaxation began in space group Pm with 8 atoms in the primitive cell, and ended within 0.03 Å of the higher symmetry of space group Pm-3m."]}, "run_times": {"this_property": ["r²SCAN+rVV10 single point with band energies, 5 runs (8 atoms, 36 k-points): from 10 s (bands at 63 k-points) to 24 s (bands at 264 k-points) on 16 vCPUs (Intel Xeon), summing to 91 s.", "r²SCAN+rVV10 single point with band energies (8 atoms, 36 k-points, bands at 40 k-points): 25 s on 4 vCPUs (Intel Xeon).", "BoltzTraP2, band interpolation and Boltzmann transport (8 atoms, 13 bands, 624 irreducible k-points): 35 s on 4 vCPUs (AMD EPYC).", "Together these used 28 vCPU-minutes."]}}